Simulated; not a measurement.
{"pair": "Ru–Rh", "atomic_numbers": [44, 45], "series": ["Short-range repulsion between Ru and another atom", "Short-range repulsion between Rh and another atom"], "about": "The energy of two neutral atoms as they're pushed together, over that of the separate atoms in the same method. It sets how an ion scatters and slows in plasma etching, sputtering and implantation. Each value is that of the lowest electronic state found with the nuclei at rest. A real collision can be too fast to stay in that state, and can eject electrons, and in a solid the neighbours change the last few eV.", "method": "All-electron calculations in PySCF, spin-unrestricted, with scalar relativity (spin-free X2C), Gaussian nuclei, density fitting and no spin–orbit coupling. The basis is Dyall's uncontracted all-electron triple-zeta one, to which we added even-tempered diffuse functions, and d and f functions in its gaps. It has no counterpoise correction. Of the functionals, r²SCAN is the main one, and only ωB97M-V has a term for dispersion.", "search": "At each distance r²SCAN searched the spins and the numbers of filled σ, π, δ and φ orbitals, in the like double-zeta basis, with real orbitals and the symmetry C2v. It moved one electron at a time, tried the neighbouring distances' configurations and orbitals, and tried opposite spins on the two atoms. The other methods ranked up to twelve of its configurations within 2 eV of its lowest, in that basis. Its own lowest few and each of theirs were then run in the triple-zeta basis, where each method gives its lowest. They all start from r²SCAN's orbitals, so they can miss a state that it puts higher or lacks, as where Hartree–Fock would part the two spins further, or slide into another of the same symmetry. No solution's stability was tested, so one may be a saddle point, and too high. For each free atom, up to eight within 2 eV were run in every method. A d-block atom was also run from every high-spin filling of its s and d orbitals, and of their hybrids. Under about 100 eV, Hartree–Fock then made a like search of its own for the pair, and gives the lower of its two results. MP2 and CCSD(T) weren't run on that search's states.", "correlated_methods": "CCSD(T) is unrestricted MP2 in the triple-zeta basis, plus the difference between CCSD(T) and MP2 in the double-zeta one, without its highest empty orbitals. For the pair it's the lowest over the configurations that are lowest in r²SCAN, ωB97M-V or MP2. A run with an amplitude over 0.6 has broken down, and isn't counted, for the pair or for an atom. CCSD(T) also needs the same Hartree–Fock determinant in both bases. So under 100 eV it isn't given where a jump in the difference between their MP2 correlation energies suggests otherwise, as at about 0.2% of points. MP2 and CCSD(T) correlate the outer 33 of the 89 electrons, and are given only at distances where a gap still lies between those and the rest. In MP2 tests of four heavy pairs that freeze shallow shells, that raised the repulsion by up to 4% at 20 to 110 eV, and by up to 16% at a few eV.", "formulas": "ZBL, Kr–C and Molière aren't calculations of this pair. They're the general screened Coulomb formulas that simulators of sputtering and implantation use, with the last two on Firsov's screening length, as in SDTrimSP's manual (Mutzke et al., report IPP 2019-02).", "numerical_checks": "A sample of 89 pairs was searched again, about twice as widely. Atoms with open d shells are the hardest to search, and there is one such atom in 39 of those pairs, and two in 14. Of the sample's 1845 distances, the second search was over 0.05 eV lower at 5 (at worst by 0.08 eV, for Mg–La at 2.2 Å, or 4% of its energy of 2.11 eV), and the first at 4 (at worst by 0.12 eV, for Br–Zr at 2 Å, or 7.1% of its energy of -1.67 eV). At 24 test geometries of 12 pairs, a much finer grid, exact integrals on the same density, and dropping fewer nearly dependent functions each moved r²SCAN's repulsion by at most 0.004 eV, and at most 0.7%.", "lab_check": "This sort of pair hasn't been checked against measurements, which we have only for pairs of noble gases. Pairs of noble gases missed our check against 26 curves of 14 pairs, which were fitted to the scattering of fast beams between 1954 and 1974, and mostly come from one review (Leonas, Sov. Phys. Usp. 15, 266 (1973)). At the middles of those curves, from 0.4 to 78 eV, r²SCAN's closest approach is off by a mean 5.4% (the mark was 5%, the signed mean is +3.7% and the worst 13%), CCSD(T)'s by 5.4% and the ZBL formula's by 9.7%. In its changes between pairs, of a mean 0.61 Å, r²SCAN is off by 21% (the mark was a third), with the right sign in 219 of the 222 over 0.1 Å.", "doubts": ["Some of these results are doubtful; see the notes after them."], "free_atoms_in_r²SCAN": {"Ru": {"spin": 4, "highest_filled_level_eV": -4.29}, "Rh": {"spin": 3, "highest_filled_level_eV": -4.94, "spin_in_other_methods": {"LDA": 1, "MP2": 1}}}, "energies_eV": [{"distance_Å": 0.3, "r²SCAN": 11565.9, "LDA": 11537.5, "PBE0": 11559.1, "ωB97M-V": 11565.2, "Hartree–Fock": 11579.9, "ZBL": 11883.0, "Kr–C": 11241.9, "Molière": 11982.7}, {"distance_Å": 0.35, "r²SCAN": 7953.6, "LDA": 7929.2, "PBE0": 7949.0, "ωB97M-V": 7953.5, "Hartree–Fock": 7972.5, "ZBL": 7945.8, "Kr–C": 7501.7, "Molière": 8370.9}, {"distance_Å": 0.4, "r²SCAN": 5471.6, "LDA": 5451.6, "PBE0": 5467.2, "ωB97M-V": 5470.3, "Hartree–Fock": 5483.9, "MP2": 5477.3, "CCSD(T)": 5478.7, "ZBL": 5500.0, "Kr–C": 5169.8, "Molière": 6029.1}, {"distance_Å": 0.45, "r²SCAN": 3874.9, "LDA": 3859.2, "PBE0": 3872.0, "ωB97M-V": 3874.4, "Hartree–Fock": 3885.2, "MP2": 3879.4, "CCSD(T)": 3880.1, "ZBL": 3913.7, "Kr–C": 3656.7, "Molière": 4437.8}, {"distance_Å": 0.5, "r²SCAN": 2838.9, "LDA": 2826.3, "PBE0": 2836.9, "ωB97M-V": 2839.0, "Hartree–Fock": 2847.3, "MP2": 2842.0, "CCSD(T)": 2842.9, "ZBL": 2848.2, "Kr–C": 2642.9, "Molière": 3319.0}, {"distance_Å": 0.6, "r²SCAN": 1619.2, "LDA": 1609.6, "PBE0": 1617.9, "ωB97M-V": 1619.6, "Hartree–Fock": 1626.3, "MP2": 1621.2, "CCSD(T)": 1622.5, "ZBL": 1589.5, "Kr–C": 1453.9, "Molière": 1920.3}, {"distance_Å": 0.7, "r²SCAN": 945.4, "LDA": 937.6, "PBE0": 944.3, "ωB97M-V": 945.6, "Hartree–Fock": 951.4, "MP2": 946.5, "CCSD(T)": 947.8, "ZBL": 935.0, "Kr–C": 843.3, "Molière": 1146.3}, {"distance_Å": 0.8, "r²SCAN": 544.0, "LDA": 538.1, "PBE0": 543.1, "ωB97M-V": 544.1, "Hartree–Fock": 548.3, "MP2": 543.9, "CCSD(T)": 545.3, "ZBL": 571.9, "Kr–C": 508.5, "Molière": 699.3}, {"distance_Å": 0.9, "r²SCAN": 316.8, "LDA": 312.3, "PBE0": 316.2, "ωB97M-V": 316.9, "Hartree–Fock": 320.7, "MP2": 316.2, "CCSD(T)": 317.5, "ZBL": 360.7, "Kr–C": 315.4, "Molière": 433.5}, {"distance_Å": 1.0, "r²SCAN": 188.1, "LDA": 184.2, "PBE0": 187.7, "ωB97M-V": 188.0, "Hartree–Fock": 191.9, "MP2": 187.0, "CCSD(T)": 188.4, "ZBL": 233.4, "Kr–C": 199.8, "Molière": 272.1}, {"distance_Å": 1.1, "r²SCAN": 112.3, "LDA": 108.7, "PBE0": 112.0, "ωB97M-V": 112.2, "Hartree–Fock": 116.5, "MP2": 110.7, "CCSD(T)": 112.3, "ZBL": 154.4, "Kr–C": 128.6, "Molière": 172.6}, {"distance_Å": 1.2, "r²SCAN": 66.67, "LDA": 63.17, "PBE0": 66.44, "ωB97M-V": 66.52, "Hartree–Fock": 71.27, "MP2": 64.62, "CCSD(T)": 66.42, "ZBL": 104.2, "Kr–C": 83.83, "Molière": 110.3}, {"distance_Å": 1.3, "r²SCAN": 38.86, "LDA": 35.38, "PBE0": 38.75, "ωB97M-V": 38.74, "Hartree–Fock": 44.03, "MP2": 36.32, "CCSD(T)": 38.47, "ZBL": 71.56, "Kr–C": 55.15, "Molière": 71.04}, {"distance_Å": 1.4, "r²SCAN": 22.0, "LDA": 18.53, "PBE0": 22.03, "ωB97M-V": 21.97, "Hartree–Fock": 27.8, "MP2": 18.94, "CCSD(T)": 21.51, "ZBL": 49.97, "Kr–C": 36.56, "Molière": 46.01}, {"distance_Å": 1.5, "r²SCAN": 11.92, "LDA": 8.471, "PBE0": 12.12, "ωB97M-V": 12.04, "Hartree–Fock": 18.36, "MP2": 8.376, "CCSD(T)": 11.37, "ZBL": 35.42, "Kr–C": 24.39, "Molière": 29.96}, {"distance_Å": 1.6, "r²SCAN": 5.79, "LDA": 2.448, "PBE0": 6.09, "ωB97M-V": 6.122, "Hartree–Fock": 12.71, "MP2": 2.044, "CCSD(T)": 5.443, "ZBL": 25.45, "Kr–C": 16.35, "Molière": 19.59}, {"distance_Å": 1.8, "r²SCAN": -0.284, "LDA": -3.227, "PBE0": 0.392, "ωB97M-V": 0.468, "Hartree–Fock": 6.094, "MP2": -3.37, "CCSD(T)": -0.234, "ZBL": 13.62, "Kr–C": 7.446, "Molière": 8.473}, {"distance_Å": 2.0, "r²SCAN": -2.412, "LDA": -4.833, "PBE0": -1.558, "ωB97M-V": -1.414, "Hartree–Fock": 2.823, "MP2": -1.914, "CCSD(T)": -2.394, "ZBL": 7.577, "Kr–C": 3.435, "Molière": 3.71}], "closest_approach": {"about": "The turning point of a head-on collision with that energy in the centre-of-mass frame, by interpolating each method's energies.", "values": [{"energy_eV": 1, "distance_Å": {"r²SCAN": 1.736, "LDA": 1.635, "PBE0": 1.765, "ωB97M-V": 1.768, "MP2": 1.622, "CCSD(T)": 1.736, "ZBL": 2.768, "Kr–C": 2.325, "Molière": 2.322}, "formulas'_errors_in_%_of_r²SCAN's_distance": {"ZBL": 59.4, "Kr–C": 33.9, "Molière": 33.8}, "of_the_methods_but_Hartree–Fock": {"spread_in_%_of_r²SCAN's_distance": 8.4, "against_ZBL": "all stop the atoms closer together"}}, {"energy_eV": 3, "distance_Å": {"r²SCAN": 1.668, "LDA": 1.588, "PBE0": 1.682, "ωB97M-V": 1.684, "Hartree–Fock": 1.984, "MP2": 1.58, "CCSD(T)": 1.663, "ZBL": 2.338, "Kr–C": 2.035, "Molière": 2.052}, "formulas'_errors_in_%_of_r²SCAN's_distance": {"ZBL": 40.2, "Kr–C": 22.0, "Molière": 23.0}, "of_the_methods_but_Hartree–Fock": {"spread_in_%_of_r²SCAN's_distance": 6.2, "against_ZBL": "all stop the atoms closer together"}}, {"energy_eV": 10, "distance_Å": {"r²SCAN": 1.526, "LDA": 1.481, "PBE0": 1.53, "ωB97M-V": 1.529, "Hartree–Fock": 1.665, "MP2": 1.481, "CCSD(T)": 1.519, "ZBL": 1.904, "Kr–C": 1.725, "Molière": 1.76}, "formulas'_errors_in_%_of_r²SCAN's_distance": {"ZBL": 24.7, "Kr–C": 13.0, "Molière": 15.3}, "of_the_methods_but_Hartree–Fock": {"spread_in_%_of_r²SCAN's_distance": 3.2, "against_ZBL": "all stop the atoms closer together"}}, {"energy_eV": 30, "distance_Å": {"r²SCAN": 1.346, "LDA": 1.327, "PBE0": 1.346, "ωB97M-V": 1.346, "Hartree–Fock": 1.383, "MP2": 1.331, "CCSD(T)": 1.344, "ZBL": 1.55, "Kr–C": 1.449, "Molière": 1.5}, "formulas'_errors_in_%_of_r²SCAN's_distance": {"ZBL": 15.1, "Kr–C": 7.6, "Molière": 11.4}, "of_the_methods_but_Hartree–Fock": {"spread_in_%_of_r²SCAN's_distance": 1.4, "against_ZBL": "all stop the atoms closer together"}}, {"energy_eV": 100, "distance_Å": {"r²SCAN": 1.122, "LDA": 1.116, "PBE0": 1.122, "ωB97M-V": 1.122, "Hartree–Fock": 1.131, "MP2": 1.119, "CCSD(T)": 1.122, "ZBL": 1.211, "Kr–C": 1.159, "Molière": 1.222}, "formulas'_errors_in_%_of_r²SCAN's_distance": {"ZBL": 7.9, "Kr–C": 3.2, "Molière": 8.9}, "of_the_methods_but_Hartree–Fock": {"spread_in_%_of_r²SCAN's_distance": 0.6, "against_ZBL": "all stop the atoms closer together"}}, {"energy_eV": 300, "distance_Å": {"r²SCAN": 0.91, "LDA": 0.908, "PBE0": 0.91, "ωB97M-V": 0.91, "Hartree–Fock": 0.913, "MP2": 0.91, "CCSD(T)": 0.911, "ZBL": 0.942, "Kr–C": 0.911, "Molière": 0.979}, "formulas'_errors_in_%_of_r²SCAN's_distance": {"ZBL": 3.4, "Kr–C": 0.1, "Molière": 7.5}, "of_the_methods_but_Hartree–Fock": {"spread_in_%_of_r²SCAN's_distance": 0.4, "against_ZBL": "all stop the atoms closer together"}}, {"energy_eV": 1000, "distance_Å": {"r²SCAN": 0.69, "LDA": 0.688, "PBE0": 0.689, "ωB97M-V": 0.69, "Hartree–Fock": 0.691, "MP2": 0.69, "CCSD(T)": 0.69, "ZBL": 0.687, "Kr–C": 0.668, "Molière": 0.727}, "formulas'_errors_in_%_of_r²SCAN's_distance": {"ZBL": -0.4, "Kr–C": -3.2, "Molière": 5.5}, "of_the_methods_but_Hartree–Fock": {"spread_in_%_of_r²SCAN's_distance": 0.3, "against_ZBL": "all stop the atoms farther apart"}}, {"energy_eV": 3000, "distance_Å": {"r²SCAN": 0.4909, "LDA": 0.4901, "PBE0": 0.4907, "ωB97M-V": 0.4909, "Hartree–Fock": 0.4913, "MP2": 0.491, "CCSD(T)": 0.4911, "ZBL": 0.4916, "Kr–C": 0.4801, "Molière": 0.518}, "formulas'_errors_in_%_of_r²SCAN's_distance": {"ZBL": 0.2, "Kr–C": -2.2, "Molière": 5.5}, "of_the_methods_but_Hartree–Fock": {"spread_in_%_of_r²SCAN's_distance": 0.2, "against_ZBL": "all stop the atoms closer together"}}]}, "momentum_transfer_cross_section": {"about": "The classical scattering integral of 1 − cos θ over the impact area, at that energy in the centre-of-mass frame, by our own quadrature. A calculated curve counts only where it's positive, so the pair's attraction is left out. The nuclear stopping is the energy that the moving atom loses to one at rest, integrated over the impact area, and so is that area times half its loss in a head-on collision. It's for the elements' mean masses, and leaves out electronic stopping.", "values": [{"energy_eV": 100, "area_Å²": {"r²SCAN": 4.46, "LDA": 4.41, "PBE0": 4.45, "ωB97M-V": 4.45, "MP2": 4.44, "CCSD(T)": 4.46, "ZBL": 5.33, "Kr–C": 4.83, "Molière": 5.3}, "formulas'_errors_in_%_of_r²SCAN's_area": {"ZBL": 19.5, "Kr–C": 8.3, "Molière": 18.9}, "nuclear_stopping": {"Ru on Rh": {"energy_in_the_laboratory_eV": 198, "eV_Å²": {"r²SCAN": 442.0, "ZBL": 529.0}}, "Rh on Ru": {"energy_in_the_laboratory_eV": 202, "eV_Å²": {"r²SCAN": 450.0, "ZBL": 538.0}}}}, {"energy_eV": 300, "area_Å²": {"r²SCAN": 3.02, "LDA": 3.0, "PBE0": 3.01, "ωB97M-V": 3.01, "MP2": 3.02, "CCSD(T)": 3.02, "ZBL": 3.3, "Kr–C": 3.07, "Molière": 3.5}, "formulas'_errors_in_%_of_r²SCAN's_area": {"ZBL": 9.3, "Kr–C": 1.9, "Molière": 16.1}, "nuclear_stopping": {"Ru on Rh": {"energy_in_the_laboratory_eV": 595, "eV_Å²": {"r²SCAN": 897.0, "ZBL": 980.0}}, "Rh on Ru": {"energy_in_the_laboratory_eV": 605, "eV_Å²": {"r²SCAN": 913.0, "ZBL": 998.0}}}}, {"energy_eV": 1000, "area_Å²": {"r²SCAN": 1.79, "LDA": 1.79, "PBE0": 1.79, "ωB97M-V": 1.79, "MP2": 1.8, "CCSD(T)": 1.8, "ZBL": 1.82, "Kr–C": 1.71, "Molière": 2.02}, "formulas'_errors_in_%_of_r²SCAN's_area": {"ZBL": 1.2, "Kr–C": -4.5, "Molière": 12.6}, "nuclear_stopping": {"Ru on Rh": {"energy_in_the_laboratory_eV": 1982, "eV_Å²": {"r²SCAN": 1780.0, "ZBL": 1800.0}}, "Rh on Ru": {"energy_in_the_laboratory_eV": 2018, "eV_Å²": {"r²SCAN": 1810.0, "ZBL": 1830.0}}}}, {"energy_eV": 3000, "area_Å²": {"r²SCAN": 0.981, "LDA": 0.978, "PBE0": 0.98, "ωB97M-V": 0.981, "MP2": 0.982, "CCSD(T)": 0.982, "ZBL": 0.969, "Kr–C": 0.921, "Molière": 1.09}, "formulas'_errors_in_%_of_r²SCAN's_area": {"ZBL": -1.2, "Kr–C": -6.1, "Molière": 11.0}, "nuclear_stopping": {"Ru on Rh": {"energy_in_the_laboratory_eV": 5946, "eV_Å²": {"r²SCAN": 2920.0, "ZBL": 2880.0}}, "Rh on Ru": {"energy_in_the_laboratory_eV": 6054, "eV_Å²": {"r²SCAN": 2970.0, "ZBL": 2930.0}}}}]}, "electronic_states": {"about": "In r²SCAN. The screening is the energy as a share of the bare nuclei's repulsion. The spin is the excess of electrons with one spin over those with the other, or 2S. Where S² is well over S(S + 1), the determinant mixes several spin states, and its spin needn't be the true ground state's. Other methods' spins are given where their lowest configuration's differs. A dipole is positive if the second atom's end is. The next configuration's energy is over the lowest's, and is given only where one that was run lies within 1 eV. It has to differ in its numbers of σ, π, δ or φ electrons, or of doubly filled orbitals.", "values": [{"distance_Å": 0.3, "screening": 0.122, "electrons": "32 σ, 40 π, 13 δ, 4 φ", "spin": 1, "S²": 0.75, "highest_filled_level_eV": -3.25, "dipole_D": -0.04, "next_configuration_eV": 0.16, "starts_tried": 21}, {"distance_Å": 0.35, "screening": 0.0976, "electrons": "35 σ, 38 π, 12 δ, 4 φ", "spin": 3, "S²": 3.75, "highest_filled_level_eV": -4.86, "dipole_D": -1.0, "next_configuration_eV": 0.3, "starts_tried": 25}, {"distance_Å": 0.4, "screening": 0.0768, "electrons": "36 σ, 37 π, 12 δ, 4 φ", "spin": 1, "S²": 0.78, "highest_filled_level_eV": -4.16, "dipole_D": -0.42, "next_configuration_eV": 0.48, "starts_tried": 21}, {"distance_Å": 0.45, "screening": 0.0612, "electrons": "36 σ, 38 π, 12 δ, 3 φ", "spin": 3, "S²": 3.77, "highest_filled_level_eV": -4.82, "dipole_D": -0.55, "next_configuration_eV": 0.73, "starts_tried": 29}, {"distance_Å": 0.5, "screening": 0.0498, "electrons": "36 σ, 38 π, 14 δ, 1 φ", "spin": 5, "S²": 8.8, "highest_filled_level_eV": -4.91, "dipole_D": -0.9, "next_configuration_eV": 0.67, "starts_tried": 36}, {"distance_Å": 0.6, "screening": 0.0341, "electrons": "36 σ, 38 π, 15 δ", "spin": 5, "S²": 8.75, "highest_filled_level_eV": -4.21, "dipole_D": 0.29, "spin_in_other_methods": {"LDA": 3, "ωB97M-V": 3, "MP2": 3, "CCSD(T)": 3}, "next_configuration_eV": 0.02, "starts_tried": 36}, {"distance_Å": 0.7, "screening": 0.0232, "electrons": "36 σ, 38 π, 15 δ", "spin": 3, "S²": 4.03, "highest_filled_level_eV": -3.85, "dipole_D": -1.1, "spin_in_other_methods": {"Hartree–Fock": 5}, "next_configuration_eV": 0.4, "starts_tried": 34}, {"distance_Å": 0.8, "screening": 0.0153, "electrons": "36 σ, 38 π, 15 δ", "spin": 3, "S²": 3.8, "highest_filled_level_eV": -3.69, "dipole_D": -1.09, "spin_in_other_methods": {"Hartree–Fock": 5, "MP2": 5, "CCSD(T)": 5}, "next_configuration_eV": 0.26, "starts_tried": 30}, {"distance_Å": 0.9, "screening": 0.01, "electrons": "36 σ, 38 π, 15 δ", "spin": 3, "S²": 3.8, "highest_filled_level_eV": -4.35, "dipole_D": -1.15, "next_configuration_eV": 0.28, "starts_tried": 26}, {"distance_Å": 1.0, "screening": 0.0066, "electrons": "36 σ, 37 π, 16 δ", "spin": 1, "S²": 1.11, "highest_filled_level_eV": -3.74, "dipole_D": -0.81, "spin_in_other_methods": {"Hartree–Fock": 5}, "next_configuration_eV": 0.04, "starts_tried": 17}, {"distance_Å": 1.1, "screening": 0.00433, "electrons": "37 σ, 36 π, 16 δ", "spin": 1, "S²": 0.76, "highest_filled_level_eV": -3.69, "dipole_D": -0.34, "next_configuration_eV": 0.24, "starts_tried": 16}, {"distance_Å": 1.2, "screening": 0.00281, "electrons": "37 σ, 36 π, 16 δ", "spin": 1, "S²": 0.76, "highest_filled_level_eV": -3.74, "dipole_D": -0.31, "next_configuration_eV": 0.48, "starts_tried": 29}, {"distance_Å": 1.3, "screening": 0.00177, "electrons": "37 σ, 36 π, 16 δ", "spin": 1, "S²": 0.76, "highest_filled_level_eV": -3.78, "dipole_D": -0.24, "next_configuration_eV": 0.7, "starts_tried": 29}, {"distance_Å": 1.4, "screening": 0.00108, "electrons": "37 σ, 36 π, 16 δ", "spin": 1, "S²": 0.76, "highest_filled_level_eV": -3.83, "dipole_D": -0.16, "next_configuration_eV": 0.73, "starts_tried": 29}, {"distance_Å": 1.5, "screening": 0.000627, "electrons": "37 σ, 36 π, 16 δ", "spin": 1, "S²": 0.76, "highest_filled_level_eV": -3.88, "dipole_D": -0.12, "next_configuration_eV": 0.29, "starts_tried": 34}, {"distance_Å": 1.6, "screening": 0.000325, "electrons": "36 σ, 37 π, 16 δ", "spin": 1, "S²": 0.8, "highest_filled_level_eV": -3.34, "dipole_D": -0.52, "next_configuration_eV": 0.21, "starts_tried": 37}, {"distance_Å": 1.8, "screening": -1.79e-05, "electrons": "36 σ, 38 π, 15 δ", "spin": 3, "S²": 3.8, "highest_filled_level_eV": -4.4, "dipole_D": -0.08, "spin_in_other_methods": {"LDA": 1, "ωB97M-V": 1, "MP2": 1, "CCSD(T)": 1}, "next_configuration_eV": 0.27, "starts_tried": 44}, {"distance_Å": 2.0, "screening": -0.000169, "electrons": "37 σ, 38 π, 14 δ", "spin": 5, "S²": 8.81, "highest_filled_level_eV": -4.75, "dipole_D": -0.28, "spin_in_other_methods": {"PBE0": 3, "ωB97M-V": 3}, "next_configuration_eV": 0.13, "starts_tried": 42}]}, "convergence_with_the_basis": [{"distance_Å": 0.5, "r²SCAN_eV": {"double_zeta": 2864.9, "triple_zeta": 2838.9, "quadruple_zeta": 2830.6}, "triple_over_quadruple_in_%": 0.3}, {"distance_Å": 0.9, "r²SCAN_eV": {"double_zeta": 321.0, "triple_zeta": 316.8, "quadruple_zeta": 314.8}, "triple_over_quadruple_in_%": 0.6}, {"distance_Å": 1.4, "r²SCAN_eV": {"double_zeta": 22.99, "triple_zeta": 22.0, "quadruple_zeta": 21.87}, "triple_over_quadruple_in_%": 0.6}, {"distance_Å": 1.6, "r²SCAN_eV": {"double_zeta": 6.25, "triple_zeta": 5.79, "quadruple_zeta": 5.767}, "triple_over_quadruple_in_%": 0.4}], "against_VASP": {"about": "How close VASP's PAW files can come. These are other runs than those above: r²SCAN without spin and with Fermi smearing of 0.3 eV, for the pair and its atoms, so that both codes treat spin and occupations alike. The values are free energies. VASP had its PBE-made files, a cubic box of 11 Å and the stated cutoff. Its error is against PySCF with all electrons, and includes those of its frozen cores, its overlapping spheres, its cutoff and its box, and that of PySCF's basis. The box's reached 3.5% in tests with Cs, at 3 eV. VASP's error is given as a percentage only where the all-electron repulsion is over 3 eV. A null is a run that didn't converge or finish, as VASP's may not where its spheres overlap far.", "values": [{"distance_Å": 1.0, "all_electrons_eV": 185.9, "VASP_eV": {"Ru and Rh at 400 eV": 32.23, "Ru_pv and Rh_pv at 400 eV": 176.9, "Ru_sv_GW and Rh_sv_GW at 900 eV": 219.5}, "error_in_%": {"Ru and Rh at 400 eV": -82.7, "Ru_pv and Rh_pv at 400 eV": -4.8, "Ru_sv_GW and Rh_sv_GW at 900 eV": 18.1}}, {"distance_Å": 1.1, "all_electrons_eV": 110.3, "VASP_eV": {"Ru and Rh at 400 eV": 14.64, "Ru_pv and Rh_pv at 400 eV": 105.3, "Ru_sv_GW and Rh_sv_GW at 900 eV": 125.2}, "error_in_%": {"Ru and Rh at 400 eV": -86.7, "Ru_pv and Rh_pv at 400 eV": -4.6, "Ru_sv_GW and Rh_sv_GW at 900 eV": 13.5}}, {"distance_Å": 1.2, "all_electrons_eV": 64.76, "VASP_eV": {"Ru and Rh at 400 eV": 6.169, "Ru_pv and Rh_pv at 400 eV": 62.15, "Ru_sv_GW and Rh_sv_GW at 900 eV": 71.34}, "error_in_%": {"Ru and Rh at 400 eV": -90.5, "Ru_pv and Rh_pv at 400 eV": -4.0, "Ru_sv_GW and Rh_sv_GW at 900 eV": 10.2}}, {"distance_Å": 1.3, "all_electrons_eV": 37.0, "VASP_eV": {"Ru and Rh at 400 eV": 2.367, "Ru_pv and Rh_pv at 400 eV": 36.26, "Ru_sv_GW and Rh_sv_GW at 900 eV": 40.13}, "error_in_%": {"Ru and Rh at 400 eV": -93.6, "Ru_pv and Rh_pv at 400 eV": -2.0, "Ru_sv_GW and Rh_sv_GW at 900 eV": 8.4}}, {"distance_Å": 1.4, "all_electrons_eV": 20.13, "VASP_eV": {"Ru and Rh at 400 eV": 0.552, "Ru_pv and Rh_pv at 400 eV": 20.6, "Ru_sv_GW and Rh_sv_GW at 900 eV": 21.54}, "error_in_%": {"Ru and Rh at 400 eV": -97.3, "Ru_pv and Rh_pv at 400 eV": 2.3, "Ru_sv_GW and Rh_sv_GW at 900 eV": 7.0}}, {"distance_Å": 1.5, "all_electrons_eV": 9.885, "VASP_eV": {"Ru and Rh at 400 eV": -0.524, "Ru_pv and Rh_pv at 400 eV": 10.9, "Ru_sv_GW and Rh_sv_GW at 900 eV": 10.45}, "error_in_%": {"Ru and Rh at 400 eV": -105.3, "Ru_pv and Rh_pv at 400 eV": 10.3, "Ru_sv_GW and Rh_sv_GW at 900 eV": 5.8}}, {"distance_Å": 1.6, "all_electrons_eV": 3.687, "VASP_eV": {"Ru and Rh at 400 eV": -1.446, "Ru_pv and Rh_pv at 400 eV": 4.789, "Ru_sv_GW and Rh_sv_GW at 900 eV": 3.906}, "error_in_%": {"Ru and Rh at 400 eV": -139.2, "Ru_pv and Rh_pv at 400 eV": 29.9, "Ru_sv_GW and Rh_sv_GW at 900 eV": 5.9}}, {"distance_Å": 1.8, "all_electrons_eV": -2.129, "VASP_eV": {"Ru and Rh at 400 eV": -3.196, "Ru_pv and Rh_pv at 400 eV": -1.544, "Ru_sv_GW and Rh_sv_GW at 900 eV": -2.078}}, {"distance_Å": 2.0, "all_electrons_eV": -3.808, "VASP_eV": {"Ru and Rh at 400 eV": -4.082, "Ru_pv and Rh_pv at 400 eV": -3.667, "Ru_sv_GW and Rh_sv_GW at 900 eV": -3.791}}, {"distance_Å": 2.2, "all_electrons_eV": -3.898, "VASP_eV": {"Ru and Rh at 400 eV": -4.008, "Ru_pv and Rh_pv at 400 eV": -3.884, "Ru_sv_GW and Rh_sv_GW at 900 eV": -3.89}}, {"distance_Å": 2.4, "all_electrons_eV": -3.443, "VASP_eV": {"Ru and Rh at 400 eV": -3.509, "Ru_pv and Rh_pv at 400 eV": -3.45, "Ru_sv_GW and Rh_sv_GW at 900 eV": -3.436}}]}, "notes_on_the_results": {"doubts": ["At 1.8, 2 Å a coupled-cluster amplitude is over 0.25, so one determinant describes the pair poorly, and MP2 and CCSD(T) are less sure there.", "At 1.4, 1.5, 1.6, 1.8 Å MP2 is over 1.5 eV and over 10% from CCSD(T), so its second order isn't enough there."]}, "run_times": ["a free atom's levels in PySCF, in r²SCAN and then Hartree–Fock, to choose its frozen core, 2 runs (1 atoms): 23 to 31 s each on 16 vCPUs (AMD EPYC).", "all-electron runs of a free atom in PySCF: a search of its configurations in r²SCAN, and then LDA, PBE0, ωB97M-V, Hartree–Fock, MP2 and CCSD(T), 2 runs (1 atoms): 129 to 159 s each on 16 vCPUs (AMD EPYC, Intel Xeon).", "all-electron runs of the pair at each distance in PySCF: a search of its configurations in r²SCAN, and then LDA, PBE0, ωB97M-V, Hartree–Fock, MP2 and CCSD(T) (2 atoms): 15,023 s on 32 vCPUs (Intel Xeon).", "a search of the pair's configurations, in all-electron Hartree–Fock in PySCF (2 atoms): 3,373 s on 16 vCPUs (AMD EPYC).", "all-electron runs of a free atom in PySCF, from each high-spin filling of its s and d orbitals: r²SCAN, LDA, PBE0, ωB97M-V, Hartree–Fock, MP2 and CCSD(T), 2 runs (1 atoms): 159 to 512 s each on 16 vCPUs (AMD EPYC).", "all-electron r²SCAN single points without spin in PySCF, of the pair and its atoms (2 atoms): 209 s on 16 vCPUs (AMD EPYC)."]}